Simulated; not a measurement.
{"formula": "CeTiGe", "space_group": "P4/nmm", "property": "magnetic ground state among collinear orders", "method": {"name": "r²SCAN", "program": "dft", "known_error": "On compounds of Ce, Yb and the actinides in our tests, it told rightly whether a magnet has a net moment or is an antiferromagnet in 29 of 41, and gave moments to 30 of 43 that have no magnetic order."}, "notes": ["The moments are spins alone, and a site's is that within a sphere whose radius is about 0.4 of its atom's shortest bond.", "The polarisation is averaged over about 0.1 eV.", "A real form can lie above another if it is made at high pressure or temperature. DFT can also misrank two forms, as r²SCAN puts rutile above anatase, and hcp Co above bcc.", "r²SCAN leaves the 4f electron of trivalent Ce at the Fermi level, which can make an insulator a metal. A partly filled 4f shell has several states in r²SCAN, and a calculation can end in one that is up to 0.1 eV per atom above the lowest.", "r²SCAN can give a metal moments that are too large, or that the real one lacks, and can choose the wrong order.", "The moment on Ce is the spin alone, without the orbital moment, which opposes the spin and is usually larger."], "caution": "Some of these results are doubtful; see the notes after them.", "structure": {"origin_choice": 2, "cell": {"a": 4.11, "c": 8.075}, "sites": [["Ce", "2c", 0.25, 0.25, 0.3512], ["Ti", "2a", 0.75, 0.25, 0], ["Ge", "2c", 0.25, 0.25, 0.7788]], "relaxed_in": "r²SCAN", "starting_structure": "a calculated one from the Materials Project"}, "values": {"magnetic_order": "ferromagnetic", "kind_of_order_is_decided_in_this_method": false, "net_moment_μB_per_formula_unit": 2.54, "magnetisation_T": 0.43, "site_moments_μB": {"Ce": 1.1, "Ti": 0.76, "Ge": -0.06}, "spin_polarisation_at_fermi_level_percent": 29, "list_of_orders": [{"order": "Ce opposed to Ti (spins opposed in none of the Ti–Ti pairs at 2.91 Å, none of the Ce–Ce pairs at 3.77 Å and all of the Ce–Ti pairs at 3.50 Å)", "energy_meV_per_magnetic_atom": -10.6}, {"order": "parallel spins", "energy_meV_per_magnetic_atom": 0}, {"order": "spins opposed in none of the Ti–Ti pairs at 2.91 Å, all of the Ce–Ce pairs at 3.77 Å and half of the Ce–Ti pairs at 3.50 Å", "energy_meV_per_magnetic_atom": 7.7}]}, "measured": ["Measurements find no magnetic order, down to 0.4 K, by susceptibility and specific heat (Deppe et al., Journal of Physics Condensed Matter, 2009)."], "ground_state": {"method": "r²SCAN", "program": "dft", "energy_above_hull_meV_per_atom": 20}, "notes_on_the_results": {"notes": ["By their coarse meshes of k-points, the list's energies can be several meV off.", "The crystal lies 20 meV per atom above another structure of this formula, one from the Materials Project in space group I4/mmm.", "The magnetic order is undecided, since the states that were compared may fill their orbitals differently. The values are for the one that ends lowest.", "This is the lowest state found from 13 collinear starts. The list's distances and energies, per Ce or Ti atom, are from rougher runs with fewer k-points, on the structure relaxed from parallel spins. With the two compared states relaxed and with the full k-points, the best other state lies 12.7 meV per Ce or Ti atom higher. The list leaves out further states, from −0.9 up.", "The list has an opposed order 10.6 meV per Ce or Ti atom below parallel spins, and no final run has, so they probably reached different fillings of the orbitals. So the order is in doubt, and the final runs' difference needn't be a coupling of the spins."]}}